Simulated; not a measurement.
{"formula": "Cs2PbCrCl6", "space_group": "I4/m", "property": "magnetic ground state among collinear orders", "method": {"name": "r²SCAN+U+rVV10 (U = 1 eV on Cr)", "program": "dft", "known_error": "On oxides and halides with a U in our tests, it told rightly whether a magnet has a net moment or is an antiferromagnet in 158 of 184, missed measured ordered moments by 0.3 μB on average, and gave an order to 10 of 11 that really have none. Its competing phases and elements may have used any of our builds. Put on one zero, their energies agreed within 0.13 meV per atom in nine of ten, but about one magnetic run in fifty ended in another state."}, "notes": ["The moments are spins alone, and a site's is that within a sphere whose radius is about 0.4 of its atom's shortest bond.", "The values with spin–orbit coupling rest on a further run, with no atom moved and the spins started along c. All the others leave it out.", "In our tests on five chlorides and bromides, the gap in r²SCAN with a U was up to 1.5 eV too narrow."], "caution": "Some of these results are doubtful; see the notes after them.", "values": {"magnetic_order": "antiferromagnetic", "kind_of_order_is_decided_in_this_method": true, "net_moment_μB_per_formula_unit": 0.0, "site_moments_μB": {"Cr": [3.45, -3.45]}, "with_spin_orbit": {"sizes_of_spin_moments_μB": {"Cr": 3.44}}, "without_it_on_the_same_k_points": {"sizes_of_spin_moments_μB": {"Cr": 3.45}}, "list_of_orders": [{"order": "the ground state's order (spins opposed in half of the Cr–Cr pairs at 7.36 Å and half at 7.61 Å)", "energy_meV_per_magnetic_atom": -1.4}, {"order": "spins opposed in all of the Cr–Cr pairs at 7.36 Å and half at 7.61 Å", "energy_meV_per_magnetic_atom": -0.9}, {"order": "parallel spins", "energy_meV_per_magnetic_atom": 0}, {"order": "spins opposed in none of the Cr–Cr pairs at 7.36 Å and all at 7.61 Å", "energy_meV_per_magnetic_atom": 0.3}]}, "structure": {"cell": {"a": 7.364, "c": 11.11}, "sites": [["Cs", "4d", 0, 0.5, 0.25], ["Pb", "2a", 0, 0, 0], ["Cr", "2b", 0, 0, 0.5], ["Cl", "4e", 0, 0, 0.2543], ["Cl", "8h", 0.2377, 0.304, 0]], "relaxed_in": "r²SCAN+U+rVV10 (U = 1 eV on Cr)", "starting_structure": "a calculated one from the Open Quantum Materials Database"}, "ground_state": {"method": "r²SCAN+U+rVV10", "program": "dft", "energy_above_hull_meV_per_atom": 20}, "notes_on_the_results": {"notes": ["By their coarse meshes of k-points, the list's energies can be several meV off.", "Spins are opposed in half of the Cr–Cr pairs at 7.36 Å and in half at 7.61 Å. The spins form alternating (101) layers, 6.1 Å apart. With its spins parallel, the net moment is 4.00 μB per formula unit, which counts the spin outside the spheres too. The spins lie 7.4 Å or more apart and hardly couple, so they would be paramagnetic at all but the lowest temperatures.", "This is the lowest state found from four collinear starts. The list's distances and energies, per Cr, are from rougher runs with fewer k-points, on the structure relaxed from parallel spins. With the full k-points, and relaxed only where that promised a gain, this state lies 1.3 meV per Cr below parallel spins. Relaxing this order promised next to no gain, so its structure is the one to which the parallel start relaxed.", "The electrons with a U may settle in several states, and this is the lowest that a search found in this cell. A run that starts from free atoms' orbitals, with high parallel spins, ends instead in a metal. That lies 4 meV per atom above the lowest state that a search of the orbitals finds, with both on a starting guess that a learned potential had relaxed and DFT hadn't."]}}